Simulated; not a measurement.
{"formula": "La5Nb2O12", "space_group": "C2/m", "property": "surface energy and band edges", "of": {"face": "(1 1 -1)", "termination": "La, with 3 O at 0.19 Å beneath it as cut"}, "method": {"name": "r²SCAN on a slab, with HSE06 for the band edges that are marked so", "program": "dft"}, "notes": ["The cut breaks 9.6 La–O (2.44 to 2.46 Å) and 3.2 Nb–O (2.03 Å) bonds per nm², for the two new faces together.", "The slab is bare and stoichiometric. A learned potential (PET-OMat) chose its cut and starting positions, from which r²SCAN relaxed it, with its middle held.", "The remaining notes are on the crystal's structure and ground state.", "r²SCAN can choose the wrong magnetic order, or give one to a crystal that really has none."], "caution": "Some of these results are doubtful; see the notes after them.", "structure": {"cell": {"a": 12.962, "b": 6.118, "c": 7.857, "beta": 107.49}, "sites": [["La", "2a", 0, 0, 0], ["La", "4i", 0.3078, 0, 0.1408], ["La", "4i", 0.3085, 0, 0.6691], ["Nb", "4h", 0, 0.2334, 0.5], ["O", "4i", 0.0016, 0, 0.6853], ["O", "4i", 0.4989, 0, 0.6723], ["O", "8j", 0.1561, 0.2496, 0.0789], ["O", "8j", 0.1577, 0.261, 0.5776]], "relaxed_in": "r²SCAN", "starting_structure": "a calculated one from the Alexandria database", "slab": {"atoms": 114, "thickness_A": 28.4, "surface_cell": {"a": 7.17, "b": 9.08, "gamma": 74.6}}}, "values": {"surface_energy_J_per_m2": null, "ionisation_energy_eV": null, "electron_affinity_eV": null}, "ground_state": {"method": "r²SCAN", "program": "dft", "energy_above_hull_meV_per_atom": 13, "magnetic_order": "antiferromagnetic"}, "notes_on_the_results": {"notes": ["The slab, or the cell that it's set against, may not have kept the crystal's state of spins and orbitals, since the slab has under a quarter of that cell's gap. So its figures are unreliable, and none is given as a value.", "The remaining notes are on the crystal's structure and ground state.", "Where a spin is spread over several atoms, as here, the gap in r²SCAN was typically about half of HSE06's in our tests."], "on_the_method": {"known_error": "None applies, since it gives no value."}}, "run_times": {"this_property": ["The learned potential PET-OMat, first guess at the structure, which DFT may not use (38 atoms): 12 s on 4 vCPUs (AMD EPYC).", "The learned potential PET-OMat, screening and relaxations of candidate slabs, 5 runs: from 78 s (at most 96 atoms, 1 face) to 7.7 min (at most 200 atoms, 7 faces) on 16 vCPUs (AMD EPYC), summing to 18 min.", "r²SCAN relaxation in a fixed cell, 6 runs (spin-polarised, cell with vacuum): from 81 s (76 atoms, 4 k-points, 6 steps) to 14 min (114 atoms, 24 k-points, 8 steps) on 16 vCPUs (AMD EPYC), summing to 30 min.", "r²SCAN relaxation in a fixed cell, 2 runs (4 k-points, spin-polarised, cell with vacuum): 4.9 min (152 atoms, 8 steps) and 9.6 min (228 atoms, 10 steps) on 32 vCPUs (AMD EPYC).", "r²SCAN single point, 16 runs: from 18 s (38 atoms, 24 k-points, spin-polarised) to 11 min (114 atoms, 48 k-points, spin-polarised, cell with vacuum) on 16 vCPUs (AMD EPYC), summing to 39 min.", "r²SCAN single point (114 atoms, 40 k-points, spin-polarised, cell with vacuum): 7.7 min on 32 vCPUs (AMD EPYC).", "r²SCAN single point with band energies, 3 runs (spin-polarised): from 13 s (38 atoms, 18 k-points, bands at 1 k-point) to 16 min (228 atoms, 6 k-points, bands at 14 k-points, cell with vacuum) on 16 vCPUs (AMD EPYC), summing to 20 min.", "HSE06 single point with band energies (38 atoms, 18 k-points, bands at 5 k-points, spin-polarised): 1.7 min on 32 vCPUs (AMD EPYC).", "HSE06 single point, 2 runs (76 atoms, spin-polarised, cell with vacuum): 1.9 h (4 k-points) and 2.9 h (9 k-points) on 32 vCPUs (AMD EPYC).", "Together these used 194 vCPU-hours.", "These runs were for 4 cuts of its faces together."]}}